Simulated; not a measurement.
{"material": "amorphous Sb₃₁As₁₂Se₅₂Te₅", "nominal_atomic_percent": {"As": 12.0, "Sb": 31.0, "Se": 52.0, "Te": 5.0}, "how_its_cells_were_made": "A learned potential (a NEP) cooled 6 melts of about 100 atoms (starting temperature 1200 K) at 0.7 to 2.1 K/ps, under 0.3 GPa, and another, PET-MAD, annealed them. VASP, in r²SCAN+rVV10 without spin, then relaxed each glass's atoms and volume at 0 K. The melts were cooled under a load, which was chosen to bring six trial glasses near their measured densities. So fast a quench leaves more disorder than a real glass has, and the composition may really crystallise or unmix.", "cell": "Number 1 of 6. One cell's values scatter about the glass's.", "atoms_in_the_cell": {"As": 12, "Sb": 30, "Se": 51, "Te": 5}, "structure": {"method": "A learned potential's quench, last relaxed in r²SCAN+rVV10 by our DFT code.", "cubic_cell_side_angstrom": 14.37, "positions_angstrom": {"As": [[2.91, 6.05, 3.22], [1.15, 13.36, 4.15], [6.99, 10.13, 8.36], [0.23, 1.2, 3.42], [12.27, 8.06, 10.76], [12.08, 4.83, 12.77], [7.68, 2.36, 6.99], [5.72, 1.16, 5.96], [3.82, 8.62, 5.69], [10.89, 6.04, 10.89], [7.56, 12.45, 9.01], [8.72, 13.48, 7.02]], "Sb": [[10.33, 0.17, 3.88], [6.07, 7.15, 1.76], [0.57, 5.83, 0.85], [6.98, 6.27, 8.53], [3.46, 11.66, 0.06], [12.43, 6.79, 7.38], [6.41, 3.62, 3.47], [5.34, 0.01, 12.49], [11.31, 8.7, 0.29], [2.08, 2.42, 12.66], [5.24, 3.15, 10.43], [9.07, 3.15, 9.98], [12.87, 13.84, 6.82], [2.55, 3.68, 4.49], [0.37, 9.72, 12.88], [11.64, 4.66, 2.12], [4.54, 8.62, 10.6], [13.42, 14.02, 11.01], [1.85, 11.74, 9.78], [4.29, 12.31, 5.93], [0.02, 3.04, 7.43], [10.13, 8.9, 5.54], [8.72, 11.03, 2.61], [0.16, 9.52, 6.85], [1.18, 5.18, 10.29], [8.07, 2.13, 0.07], [9.62, 14.13, 11.58], [13.19, 0.16, 1.37], [0.85, 9.59, 2.68], [7.22, 10.23, 13.5]], "Se": [[14.36, 3.05, 11.2], [10.48, 6.28, 5.77], [11.7, 1.5, 5.65], [2.14, 2.22, 2.35], [5.02, 11.25, 12.29], [7.19, 1.29, 9.98], [10.35, 5.48, 14.33], [10.84, 9.38, 12.14], [1.13, 12.19, 2.02], [10.33, 12.06, 6.11], [6.34, 10.76, 1.55], [12.22, 12.9, 3.18], [5.92, 3.96, 7.43], [1.41, 12.15, 12.85], [7.85, 5.24, 2.05], [13.76, 6.65, 13.03], [13.53, 3.54, 0.8], [1.69, 11.64, 7.06], [10.95, 1.62, 1.72], [7.52, 8.7, 10.16], [0.11, 4.23, 5.09], [4.7, 6.53, 4.79], [8.06, 13.95, 13.84], [3.27, 0.97, 10.84], [10.25, 2.53, 12.14], [11.13, 8.64, 8.66], [3.13, 4.76, 12.07], [3.99, 14.21, 0.29], [1.69, 7.58, 6.08], [12.22, 4.9, 9.2], [13.33, 10.09, 4.66], [3.43, 10.06, 3.84], [6.59, 1.43, 2.11], [1.87, 9.16, 10.16], [4.45, 6.65, 8.8], [3.45, 14.0, 4.12], [13.61, 11.72, 9.81], [11.73, 13.26, 12.81], [0.89, 0.67, 7.14], [8.56, 3.12, 4.88], [13.29, 10.36, 0.7], [13.24, 6.84, 2.51], [9.29, 8.52, 3.09], [9.96, 11.03, 0.38], [2.29, 3.99, 8.25], [5.64, 2.62, 13.14], [4.68, 14.31, 7.74], [6.84, 7.62, 13.66], [4.27, 5.26, 1.38], [9.35, 11.72, 10.34], [4.63, 10.32, 8.62]], "Te": [[2.39, 8.46, 14.35], [7.34, 5.14, 11.15], [11.65, 0.74, 9.07], [7.29, 9.07, 5.96], [7.0, 13.41, 4.98]]}}, "density": {"method": "The volume that VASP's r²SCAN+rVV10 gave after the learned potential's quench.", "known_error": "It was about 4% under the measured density in 32 chalcogenide glasses and films.", "g_per_cm3": 5.16}, "thermal_conductivity": {"method": "Calculated by the harmonic theory of Allen and Feldman, in r²SCAN+rVV10 without spin, by our plane-wave PAW DFT code. That relaxed the cell's atoms again at its volume, to 0.003 eV/Å, and found its force constants by perturbation theory, at 300 eV and Γ. They were interpolated to 4×4×4 wavevectors, with the long-ranged forces of the Born charges. A mode's diffusivity sums its couplings to the others by the heat flux, and we gave that sum's delta function a Gaussian's standard deviation of 0.34 meV, which is four spacings of the lower half of the modes. The modes have Bose–Einstein statistics, and the structure is frozen at every temperature. Anharmonicity, the long free paths of sound waves, any electrons' heat and a film's interfaces are left out.", "known_error": "It usually reads low, and it failed its check on changes. For about 35 chalcogenide glasses and films at room temperature, it gave a median of about 0.75 of the measured value, and 0.6 to 1.15 for eight in ten. Most bulk selenides read about 0.7, as did Ge₂Sb₂Te₅, the best-measured film, while one laboratory's films and two Te-rich glasses mostly read high. It followed the changes among bulk Ge–Ga–Se glasses, but among like tellurides it did worse than assuming none. Other temperatures are unchecked, and many such glasses soften or crystallise below 600 K.", "cautions": ["Some of these results are doubtful; see the notes after them."], "at_300_k_w_per_m_k": 0.167, "along_x_y_and_z_at_300_k_w_per_m_k": [0.152, 0.183, 0.167], "by_temperature_w_per_m_k": {"100 K": 0.152, "150 K": 0.161, "200 K": 0.164, "250 K": 0.166, "300 K": 0.167, "400 K": 0.168, "500 K": 0.169, "600 K": 0.169}, "notes_on_the_results": {"cautions": ["In this cell, some interpolated modes away from Γ are imaginary, and are left out."]}}, "dielectric_response": {"method": "Perturbation theory in r²SCAN+rVV10 by our DFT code, on one shifted k-point, with the ions' part from the harmonic modes at Γ. One soft mode can dominate that part in a cell.", "known_error": "These weren't checked against measurements, and defect levels in a quenched cell's gap can inflate them. In 99 chalcogenide cells the electronic constant was a median 6% above that of a method in VASP, and the static one 9%. In this cell, the program warned that the k-points may be too few for this response.", "electronic_dielectric_constant": 11.1, "static_dielectric_constant": 29.4, "mean_born_charges_e": {"As": 1.37, "Sb": 3.21, "Se": -2.05, "Te": -1.61}}, "notes_on_the_results": {"remarks": ["1 of the 6 melts showed Bragg peaks at first, and ended amorphous only when cooled again, faster."]}, "run_times": ["r²SCAN+rVV10 relaxation, perturbation theory with a field and Allen–Feldman sums in our DFT code (98 atoms): 1,079 s on 16 vCPUs (AMD EPYC)."]}